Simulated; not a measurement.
{"formula": "MoF4", "space_group": "P1", "property": "a calculation that gave no result", "of": {"calculation": "magnetocrystalline anisotropy", "settings": {"functional": "r2SCAN", "self-consistent": false}}, "method": {"name": "magnetocrystalline anisotropy, for the crystal as relaxed in r²SCAN+U+rVV10 (U = 2.7 eV on Mo)", "program": "dft"}, "notes": ["The remaining notes are on the crystal's structure and ground state.", "r²SCAN+U+rVV10 can choose the wrong magnetic order, or give one to a crystal that really has none."], "caution": "The crystal's structure or ground state is in some doubt; see the notes after the results.", "structure": {"cell": {"a": 4.915, "b": 5.225, "c": 5.574, "alpha": 117.47, "beta": 102.42, "gamma": 90.01}, "sites": [["Mo", "1a", 0, 0, 0], ["Mo", "1a", 0.4451, 0.5024, 0.0048], ["F", "1a", 0.1661, 0.6352, 0.7659], ["F", "1a", 0.1656, 0.136, 0.7656], ["F", "1a", 0.2741, 0.3773, 0.2508], ["F", "1a", 0.287, 0.8777, 0.251], ["F", "1a", 0.6153, 0.3559, 0.7105], ["F", "1a", 0.6915, 0.8492, 0.6977], ["F", "1a", 0.7554, 0.3244, 0.1664], ["F", "1a", 0.7676, 0.8293, 0.1669]], "relaxed_in": "r²SCAN+U+rVV10 (U = 2.7 eV on Mo)", "starting_structure": "a calculated one from the Materials Project"}, "ground_state": {"method": "r²SCAN+U+rVV10", "program": "dft", "energy_above_hull_meV_per_atom": 22, "magnetic_order": "antiferromagnetic"}, "notes_on_the_results": {"notes": ["The anisotropy is not settled, since second variation couldn't be solved, and self-consistent runs alone aren't made for an order of so low a symmetry. The finest k-mesh has 40 points, with a smearing of 0.05 eV.", "The remaining notes are on the crystal's structure and ground state.", "The crystal's relaxation moved far from the starting structure.", "The crystal's structure is within 0.1 Å of space group Cm.", "Another structure of this formula, one built by analogy with a form of CrF₄, in space group C2/c, lies 8 meV per atom below the crystal.", "A U works against bonds between atoms of Mo or W, and favours moments in their place. In this crystal, atoms of Mo or W have moments, and their polyhedra share edges or faces. Not all such neighbours really bond. But if these do, their moments, their couplings and the gap may be false, and a form with shorter bonds may be more stable.", "The gap in r²SCAN+U+rVV10 may be too narrow, but a U on Mo or W can also open a gap in a crystal that is really a metal."]}, "run_times": {"this_calculation": ["r²SCAN single point with force-theorem magnetic anisotropy, stopped by an error (20 atoms, 40 k-points, spin-polarised): 41 s on 16 vCPUs (AMD EPYC).", "r²SCAN single point (20 atoms, 40 k-points, spin-polarised): 13 s on 16 vCPUs (AMD EPYC).", "pymatgen, Ewald sums of magnetic dipoles: 1 s on 4 vCPUs (Intel Xeon).", "Together these used 14 vCPU-minutes."]}}